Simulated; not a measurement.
{"formula": "TiTeSe4", "space_group": "C2/m", "property": "refractive index and optical absorption", "method": {"name": "r²SCAN+rVV10 by independent particles, moved to HSE06's gap, without excitons, local fields, phonons or spin–orbit coupling", "program": "dft", "known_error": "In our tests on 54 crystals with direct gaps over 1.2 eV, it missed the refractive index measured below the gap by 3% on average, while Abbe numbers were about a quarter too high, and absorption near the edge was often only half the measured."}, "notes": ["Coordinates of k are in the reciprocal axes of the conventional cell."], "caution": "Some of these results are doubtful; see the notes after them.", "structure": {"cell": {"a": 12.516, "b": 3.731, "c": 6.668, "beta": 99.5}, "sites": [["Ti", "2a", 0, 0, 0], ["Te", "2d", 0, 0.5, 0.5], ["Se", "4i", 0.1273, 0, 0.3449], ["Se", "4i", 0.3795, 0, 0.1154]], "relaxed_in": "r²SCAN+rVV10", "starting_structure": "a calculated one from the Open Quantum Materials Database"}, "values": {"refractive_index_at_long_wavelengths": 4.44, "electronic_permittivity": 20.5, "refractive_index_at_589_nm": 2.73, "refractive_index_at_589_nm_by_polarisation": {"at 3° from c": 1.94, "along b": 2.65, "nearly perpendicular to the bc plane": 3.62}, "birefringence_at_long_wavelengths": 2.222, "birefringence_at_589_nm": 1.685, "abbe_number": null, "onset_of_direct_absorption_at_1_per_μm_eV": 0.85, "onset_above_band_gap_eV": 0.35, "onset_of_direct_absorption_at_10_per_μm_eV": 1.03, "direct_absorption_at_589_nm_per_μm": 33, "efficiency_of_an_ideal_solar_cell_0.5_μm_thick_by_direct_absorption_percent": 12.2}, "ground_state": {"method": "r²SCAN+rVV10", "program": "dft", "energy_above_hull_meV_per_atom": 32, "magnetic_order": "none"}, "notes_on_the_results": {"notes": ["Every transition is moved up by 0.36 eV, which makes the least direct gap 0.65 eV, as in HSE06. The band gap in HSE06 is 0.50 eV, and without phonons nothing is absorbed between the two.", "The transition across r²SCAN+rVV10's least direct gap, at the zone-boundary point k = (0, 0, 0.5), is weak: its Kane energy 2|p|²/m is 0.40 eV, as a mean over polarisations. The first transition at that point whose mean Kane energy is 1 eV or more lies 0.20 eV higher.", "Some polarisation reaches 1 per μm at 0.83 eV, and at 1.16 eV all of them do, a spread of 0.32 eV. The first polarisation lies along b and the last perpendicular to the bc plane, 90° apart.", "Up to 8 eV, the mean ε₂, smoothed by 0.1 eV, has peaks of 29 at 1.6 eV and 18 at 4.2 eV.", "Light of 589 nm lies above the direct gap, so the index there is the real part of a complex one, which we haven't tested and which can change fast with the wavelength. The mean index rises by 0.7678 from 656 to 486 nm, for an Abbe number of 2.3, which doesn't count, since the crystal absorbs at or near those wavelengths.", "The mean indices, the absorption, its onsets and the efficiency are from n and k averaged over the three principal polarisations, whose permittivities are the eigenvalues of the complex tensor. The electronic permittivity is the mean of those eigenvalues in the static limit, and so needn't be the mean index squared. At 589 nm the three polarisations have indices of 1.94, 2.65 and 3.62, and coefficients 4πk/λ of 59, 32 and 7.4 per μm. The onsets that are given for single polarisations are for linear ones, which needn't be these. Where the polarisations differ much, a real film or powder can be far from their mean, depending on its grains' size and orientation. Strong transitions at lower photon energies push at least one polarisation's ε₁ near or below zero there. Local fields and those transitions' lifetimes would move and weaken that resonance, so the values at this wavelength are only rough.", "Sunlight (AM1.5G) offers 66.6 mA/cm² above the band gap of 0.50 eV, of which a film 500 nm thick on a mirror, with no reflection at its front, absorbs 55.0 by direct transitions. With only the radiative loss of a perfect absorber with that gap, a film's efficiency would be 12.2%. That is as uncertain as the absorption near the edge.", "The shift exceeds the gap that it corrects, so the strength of the absorption near the edge is uncertain. Local fields would lower the index and the absorption most for light polarised perpendicular to its layers. In our tests on four layered semiconductors, that index less the one within the layers was 0.2 to 0.6 too high, so a large birefringence may be half the real one, and a small one many times too small or of the wrong sign. If p, d or f levels of Te form a band edge, spin–orbit coupling mixes them, which can brighten a weak or forbidden transition, though not one that parity forbids, and can shrink the spread between polarisations.", "Spin–orbit coupling, which is left out, narrows the least direct gap by 0.08 eV, and may move the onsets by as much.", "The onsets share the error of HSE06's gap. In our tests on 27 semiconductors to which it gave under 1 eV, HSE06 missed the measured gap by 0.2 eV on average.", "The remaining notes are on the crystal's structure and ground state.", "The crystal's relaxation began in space group P-1 with 6 atoms in the primitive cell, and ended within 0.03 Å of the higher symmetry of space group C2/m.", "Another structure of this formula, one built by analogy in space group P2/m, lies 6 meV per atom below the crystal.", "In r²SCAN+rVV10, a gap as narrow as this crystal's is often half the real one, or less."]}, "run_times": {"this_property": ["HSE06 single point with band energies, 2 runs (6 atoms, 96 k-points): 19 s (bands at 5 k-points) and 20 s (bands at 4 k-points) on 16 vCPUs (AMD EPYC).", "HSE06 single point (6 atoms, 96 k-points): 14 s on 16 vCPUs (AMD EPYC).", "r²SCAN+rVV10 single point with independent-particle optics (6 atoms, 225 k-points, 80 bands, k·p interpolation between the k-points): 94 s on 4 vCPUs (Intel Xeon).", "r²SCAN+rVV10 single point with independent-particle optics (6 atoms, 225 k-points, 1 k-point for the optics, 14 empty bands): 38 s on 4 vCPUs (Intel Xeon).", "Together these used 23 vCPU-minutes."]}}